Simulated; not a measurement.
{"formula": "BaSrPt2", "space_group": "P-6m2", "property": "electric field gradients and quadrupole couplings", "method": {"name": "r²SCAN", "program": "dft", "known_error": "These runs use's own PAW data, which differ from the ground state's."}, "notes": ["The gradients are for atoms at rest. Vzz is the tensor's principal value of largest size. A coupling is the size of eQVzz/h, for the isotope's tabulated quadrupole moment Q (Stone, IAEA, INDC(NDS)-0833, 2021).", "Spin–orbit coupling is left out, which can move the gradients at and beside Pt. In our tests it moved some heavy elements' by next to nothing, and Bi's in Bi₂Se₃ by over half.", "We haven't compared a gradient at Pt with measurement, so the known error doesn't cover it."], "caution": "Some of these results are doubtful; see the notes after them.", "structure": {"cell": {"a": 4.965, "c": 5.442}, "sites": [["Ba", "1a", 0, 0, 0], ["Sr", "1d", "1/3", "2/3", 0.5], ["Pt", "2i", "2/3", "1/3", 0.2519]], "relaxed_in": "r²SCAN", "starting_structure": "a calculated one from the Open Quantum Materials Database"}, "values": {"sites": {"Ba": {"Vzz_1e21_V_per_m2": 10.8, "asymmetry": 0.0, "isotope": "137Ba", "quadrupole_coupling_size_MHz": 61.7, "highest_NQR_line_MHz": 30.8}, "Sr": {"Vzz_1e21_V_per_m2": 6.56, "asymmetry": 0.0, "isotope": "87Sr", "quadrupole_coupling_size_MHz": 48.4, "highest_NQR_line_MHz": 8.07}, "Pt": {"Vzz_1e21_V_per_m2": -40.8, "asymmetry": 0.0, "Vzz_axis": "along c (towards a neighbouring Pt)"}}}, "ground_state": {"method": "r²SCAN", "program": "dft", "energy_above_hull_meV_per_atom": 16, "magnetic_order": "none"}, "notes_on_the_results": {"notes": ["By Löwdin's projections in the DFT code, Pt's d orbitals hold 9.16 electrons, and dxy + dx²−y² − (dxz + dyz)/2 − dz² is +0.11, with z along the axis of Vzz. These counts move charge from anions to cations, so they compare only between sites with like neighbours, and to about 0.03 electron. A positive imbalance makes Vzz more positive, but uneven p orbitals, which aren't counted, often outweigh it.", "The gradient at Pt is what is left of large parts that cancel.", "At Ba and Sr, a coarser mesh of k-points may change the gradient by up to a quarter, or by 0.04 × 10²¹ V/m² where it is small."]}, "run_times": {"this_property": ["r²SCAN single point with electric field gradients (4 atoms, 11,109 k-points): 2.1 min on 4 vCPUs (Intel Xeon).", "r²SCAN single point with electric field gradients on a coarser k-mesh as a check (4 atoms, 4,335 k-points): 96 s on 4 vCPUs (Intel Xeon).", "r²SCAN single point (4 atoms, 2,352 k-points): 27 s on 4 vCPUs (AMD EPYC).", "Together these used 17 vCPU-minutes."]}}